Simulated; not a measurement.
{"property": "capture of carriers at a defect's level", "host": "rutile SnO₂", "formula": "SnO2", "space_group": "P4_2/mnm", "defect": "C on a site of O", "symbol": "C_O", "level": "(+3/+2)", "series": ["Capture at the levels of C_O in rutile SnO₂", "Capture at the (+3/+2) level of C_O in rutile SnO₂, alone and with a neighbouring defect", "Capture at the (+3/+2) level of defects on a site of O in rutile SnO₂", "Capture at the (+3/+2) level of C on an anion's site, in several hosts"], "method": "Every value is calculated by DFT, and not measured, in our plane-wave PAW DFT code. Each is under its method's name: the screened hybrid HSE06; DD-r²SCAN, which is r²SCAN with a share of 1/ε∞ = 0.243 of unscreened exact exchange; the middle-range hybrid HISS; or plain r²SCAN, whose gap is too narrow. The cell has 120 sites, on r²SCAN's lattice, with one mean-value k-point and smooth cutoffs centred on 510 eV (HSE06 and HISS) and 540 eV (DD-r²SCAN and r²SCAN). Each charge's start came from a search of many sites, shapes and spins in r²SCAN and HSE06, on an earlier build. HSE06 relaxed those starts. To find two states that a downhill path joins, one charge's structure is then given the other charge and relaxed. Each method relaxed both states at those spins, and followed each along the line through the minima, with closed shells kept unpolarised. Lower electronic states were searched for at both minima's structures, and not at the other points. The points take a looser SCF tolerance than the default, which moved a test's energy by under 0.2 meV. Where the carrier leaves its orbital on the defect, the difference of the two curves is extended as a straight line. Levels have Kumagai and Oba's correction (Phys. Rev. B 89, 195205), and count from that method's own band edges. The ions beyond the cell are added, as a second vibration that a point charge displaces, to the relaxation energies, Huang–Rhys factors, light, barriers and cross-sections. Cross-sections follow Alkauskas, Yan and Van de Walle (Phys. Rev. B 90, 075202), on each method's anharmonic curves. All take HSE06's electron–phonon coupling with the bands within 26 meV of the edge, uncorrected for the cell's charge, and a point charge's Sommerfeld factor at HSE06's harmonic mean mass. That analysis is by our own code. There is no spin–orbit coupling, dispersion term, vibrational entropy or narrowing of the gap by vibrations.", "lab_check": {"result": "This kind missed most of the marks that were set before it was compared with measurements. Only its levels passed. The figures are HSE06's, mostly for Si, Ge and GaN, and no gate oxide or silicon nitride was checked.", "levels": "Passed in HSE06 and DD-r²SCAN, and missed in the other two. 55 of 57 were found, and missed by 0.13 eV on average (10% of the gap), and by up to 0.67. DD-r²SCAN's missed by 0.13, HISS's by 0.18 and r²SCAN's by 0.28. Differences within a host missed by 0.14 eV, which is 90% of their mean size, though those over 0.2 eV had the right sign in 93% of pairs. The only three in oxides (Ga₂O₃ and ZnO) were all about 0.4 eV too shallow (34 to 71% of their depth). HSE06's gaps of GaN and AlN are 8% too narrow, and the other hybrids' 5 to 16% too wide. Oxides' gaps may be further off.", "relaxation_energies": "Missed. 20 were too large by 0.17 eV on average (53% of the measured mean), as an offset and not a factor, and the other hybrids' were larger still. In GaN about 0.07 eV of that comes from how the measured ones are defined. Changes within a host were good to 28%, and those over 0.1 eV had the right sign in 96% of pairs. Ten phonon energies were 37% too low, largely as they leave out the ions beyond the cell.", "light": "Missed. All 16 energies were too low, by 0.45 eV on average (17%; DD-r²SCAN's missed by 12% and HISS's by 11%) and by up to 1.3 in ZnO, though changes over 0.2 eV within a host all had the right sign. Ten widths in GaN were within 11% on average, but their order was unreliable.", "cross_sections": "Missed badly. 30 of 44 got a value. The 16 that release under three times their relaxation energy were off by a median factor of 10, and by up to 10⁵. The other 14 were off by a median factor of about 6,000, and by up to 10¹⁰ or more, nearly all too low, as were all 7 at attractive centres.", "barriers": "Missed. The cross-sections' own had a value for only 11, which missed by 0.02 eV on average, or as much as their size. Of the 16 classical barriers on the curves, 8 were under 0.1 eV, and the rest were 0.12 to 2.3 eV. So a high barrier or a small cross-section here doesn't show that the real capture is slow."}, "known_error": "A random sample, of 69 levels of 25 defects, was repeated in HSE06 in a cell about twice as large, at one k-point. In gaps over 2 eV the levels moved by 0.3% of the gap on average, the relaxation energies by 1.5% of their mean and the barriers by 5% of theirs. In narrower gaps those were 1.3%, 7% and 27%, the last mostly in a few cases. Cross-sections typically moved under twofold, but at worst by over 10⁵ (in Ge). By the later, fuller set of those repeats, about one in nine distances between the minima, and one in seven Huang–Rhys factors, moved by 10% or more. Searching 26 crossings in all coordinates changed their barriers by about 20% of their mean, and lowered 5 by over 0.1 eV. In a small cell, VASP's HSE06 repeated 172 sums of the two relaxation energies to 0.3% of their mean in the wider gaps, and to 0.5% in the narrower. In one more it ended in another electronic state, and was 55% higher. A barrier that rests on an extended curve is rough. Searching 61 defects again, with three times the random moves, found a lower state at 7 of their 183 stable charges (4%).", "definitions": "Q is the mass-weighted distance along the straight line from the higher charge's minimum (x = 0) to the lower's (x = 1). A charge's relaxation energy is its energy at the other's structure above its own minimum. Its phonon energy is from the cell's curvature along Q about that minimum, and its Huang–Rhys factor counts the phonons in its relaxation. A barrier on the curves is the least classical energy at which the two states meet, with the carrier at its band's edge. Tunnelling or a crossing off the line can make a real activation energy far lower, and a repulsive centre's field adds to it. Marcus's is (released − λ)²/4λ, for the mean relaxation energy λ, where the two are within twofold. A capture is inverted if it releases more than the final charge's relaxation energy. Light's energies are vertical ones, between the level and that band's edge. They're given where they lie in the gap and both charges keep the carrier on the defect, and don't show that it glows. A width is at half height, for a Gaussian. It takes one vibration along the line for all those in the cell, and so is narrower than they would give wherever soft and stiff ones both take part. A cross-section is for direct capture by many phonons alone, into one final structure, and is the coefficient over √(3kT/m), with the density-of-states mass. It leaves out capture through excited or hydrogen-like states, other vibrations, Auger capture and light, so a real one can be far larger. The carrier is taken to be in its band, though many oxides trap holes by themselves. A host's atom between the sites, with an empty site beside it, has sometimes just swung aside by about 1 Å, with its bonds whole. A small v is a vacancy.", "notes_with_values_in_HSE06_unless_they_name_another_method": ["Some of these results are doubtful; see the notes after them."], "band_gap_eV": {"HSE06": 2.86, "DD-r²SCAN": 3.99, "HISS": 4.05, "r²SCAN": 1.78}, "level_above_valence_band_eV": {"HSE06": 2.08, "DD-r²SCAN": 2.54, "HISS": 2.61, "r²SCAN": 1.2}, "distance_between_the_minima_u½Å": {"HSE06": 10.37, "DD-r²SCAN": 10.51, "HISS": 10.64, "r²SCAN": 10.18}, "longest_move_of_an_atom_Å": {"HSE06": 0.74, "DD-r²SCAN": 0.76, "HISS": 0.77, "r²SCAN": 0.73}, "part_of_each_relaxation_energy_from_ions_beyond_the_cell_eV": 0.28, "states": [{"charge": 3, "net_spin_μB": 1, "structure_in_HSE06": "One C lies between the sites, with 3 O at 1.35 to 1.36 Å and 1 Sn at 2.43 Å. One Sn lies between the sites, with 3 O at 2.04 to 2.22 Å and 1 C at 2.43 Å. A 6-fold site of Sn is empty, 1.04 Å from the C and 1.40 Å from the Sn. A 3-fold site of O is empty, 2.84 Å from the C and 1.33 Å from the Sn. The two empty sites are 2.06 Å apart. Those two atoms are 2.43 Å apart.", "relaxation_energy_eV": {"HSE06": 2.26, "DD-r²SCAN": 2.29, "HISS": 2.45, "r²SCAN": 1.95}, "phonon_energy_meV": {"HSE06": 49, "DD-r²SCAN": 50, "HISS": 52, "r²SCAN": 46}, "Huang_Rhys_factor": {"HSE06": 44.0, "DD-r²SCAN": 44.0, "HISS": 46.0, "r²SCAN": 40.0}}, {"charge": 2, "net_spin_μB": 0, "structure_in_HSE06": "One C lies between the sites, with 2 O at 1.26 to 1.30 Å and 1 Sn at 2.09 Å. A 3-fold site of O is empty, 2.98 Å from the C. Of the host's other atoms, these have drawn together: Sn–Sn from 3.73 to 2.95 Å. Of the host's other atoms, these have drawn apart: O–Sn from 2.07 to 2.89 Å and O–Sn from 2.06 to 2.96 Å.", "relaxation_is_a_rough_one_from_an_extended_curve_in": "HSE06 and r²SCAN", "relaxation_energy_eV": {"HSE06": 1.53, "DD-r²SCAN": 1.78, "HISS": 1.91, "r²SCAN": 1.51}, "phonon_energy_meV": {"HSE06": 22, "DD-r²SCAN": 23, "HISS": 23, "r²SCAN": 21}, "Huang_Rhys_factor": {"HSE06": 60.0, "DD-r²SCAN": 70.0, "HISS": 74.0, "r²SCAN": 62.0}}], "electron_capture": {"reaction": "C_O(+3) + e⁻ → C_O(+2)", "centre": "attractive", "energy_released_eV": {"HSE06": 0.78, "DD-r²SCAN": 1.45, "HISS": 1.44, "r²SCAN": 0.58}, "barrier_rests_on_an_extended_curve_in": "HSE06, DD-r²SCAN, HISS and r²SCAN", "Marcus's_barrier_eV": {"HSE06": 0.16, "DD-r²SCAN": 0.04, "HISS": 0.06, "r²SCAN": 0.19}, "absorbed_light_that_frees_the_carrier_eV": {"DD-r²SCAN": 3.74, "HISS": 3.89}, "doubts_on_the_cross_section": "An attractive centre often captures much faster through its hydrogen-like states.", "direct_multiphonon_cross_section_at_300_K_cm²": {"HSE06": 5.3e-19, "DD-r²SCAN": 3.8e-15, "HISS": 1.2e-15, "r²SCAN": 8.1e-22}, "its_range_among_the_hybrids_in_decades": 3.9, "in_HSE06": {"coupling_eV_per_u½Å": 0.012, "coupling_taken_at": "C_O(+2)", "Sommerfeld_factor_at_300_K": 21.0, "coefficient_at_300_K_cm³_per_s": 1.3e-11, "cross_section_cm²": {"150 K": "under 1e-24", "450 K": 3.3e-17}, "its_activation_energy_near_300_K_eV": 0.33}}, "hole_capture": {"reaction": "C_O(+2) + h⁺ → C_O(+3)", "centre": "repulsive", "energy_released_eV": {"HSE06": 2.08, "DD-r²SCAN": 2.54, "HISS": 2.61, "r²SCAN": 1.2}, "barrier_on_the_curves_eV": {"HSE06": 0.03, "DD-r²SCAN": 0.05, "HISS": 0.02}, "Marcus's_barrier_eV": {"HSE06": 0.0, "DD-r²SCAN": 0.03, "HISS": 0.02, "r²SCAN": 0.04}, "emitted_light_eV": {"DD-r²SCAN": 0.25, "HISS": 0.16}, "no_cross_section": "No usable electron–phonon coupling was obtained."}, "agreement_between_methods": {"the_level_lies": {"in the gap's upper half": "HSE06, DD-r²SCAN, HISS and r²SCAN"}, "the_lower_barrier_on_the_curves_is": {"the hole's": "HSE06, DD-r²SCAN, HISS and r²SCAN"}, "the_electron's_capture_is": {"not inverted": "HSE06, DD-r²SCAN, HISS and r²SCAN"}, "the_hole's_capture_is": {"not inverted": "HSE06 and r²SCAN", "inverted": "DD-r²SCAN and HISS"}, "range_of_λ_among_the_hybrids_as_percent_of_its_mean": 14}, "atoms_in_HSE06": {"orbital_that_takes_the_carrier": "By Löwdin's projections at x = 0.43 and one k-point, which can make like atoms differ, it has 25% on C1 (mostly p), 16% on O2 (mostly p), 13% on Sn1 (mostly p), 10% on O3 (mostly p) and 9% on O1 (mostly p), and 2% on the half of the atoms that is furthest from the defect.", "bonds_and_near_distances_that_change_most_Å_from_+3_to_+2": ["O2–C1 1.356 → 2.641", "O6–Sn1 2.221 → 3.131", "O2–Sn1 2.826 → 2.221", "Sn4–O2 2.472 → 2.006", "C1–Sn1 2.427 → 2.095", "O5–Sn1 2.037 → 2.342"], "columns": "atom | place at x = 0, in Å from the defect's middle | move to x = 1, in Å | moments at x = 0 and 1, in μB | Bader charges likewise", "nearest_atoms": ["C1 | 1.49 -0.33 0.00 | -0.06 -0.23 0.62 | 0.30 0.00 | 1.74 1.36", "Sn1 | -0.94 -0.29 0.00 | 0.58 0.38 -0.27 | 0.13 0.00 | 1.47 1.43", "O1 | 1.97 -1.59 0.00 | 0.03 -0.03 0.28 | 0.10 0.00 | -1.24 -1.30", "O2 | 1.55 0.34 -1.18 | -0.33 0.30 -0.55 | 0.10 0.00 | -1.24 -1.31", "O3 | 1.55 0.34 1.18 | 0.22 -0.24 0.51 | 0.10 0.00 | -1.24 -1.31", "O4 | -0.56 -1.39 -1.68 | 0.03 0.05 0.00 | 0.03 0.00 | -1.28 -1.29", "O5 | -0.56 -1.39 1.68 | -0.03 0.13 -0.04 | 0.03 0.00 | -1.28 -1.28", "Sn2 | -2.03 2.07 -1.67 | -0.01 -0.02 -0.02 | 0.02 0.00 | 2.48 2.44", "Sn3 | -2.03 2.07 1.67 | -0.02 -0.04 0.01 | 0.02 0.00 | 2.48 2.49", "O6 | -2.65 -1.70 0.00 | -0.16 -0.14 -0.02 | 0.00 0.00 | -1.32 -1.32", "O7 | -2.85 2.86 0.00 | 0.00 -0.02 0.00 | 0.01 0.00 | -1.29 -1.29", "Sn4 | 0.40 -0.49 -3.21 | 0.05 0.07 -0.04 | 0.01 0.00 | 2.62 2.64"]}, "curves_in_HSE06": {"columns": "x | Q in u½Å | the cell's energy in eV above its own minimum, of C_O(+3) | of C_O(+2). Brackets mark a point that the curve leaves out, as one charge's electrons are changing their state there or before it, and a dash one that wasn't obtained.", "points": ["-0.24 | -2.46 | 2.639 | –", "-0.18 | -1.92 | 1.428 | (2.190)", "-0.13 | -1.36 | 0.616 | (1.534)", "-0.10 | -1.07 | 0.351 | (1.340)", "0.00 | 0.00 | 0.000 | (1.087)", "0.14 | 1.48 | 0.336 | 1.177", "0.29 | 2.96 | 0.904 | 1.269", "0.43 | 4.45 | 1.349 | 1.161", "0.57 | 5.93 | 1.599 | 0.833", "0.71 | 7.41 | 1.742 | 0.433", "0.86 | 8.89 | 1.859 | 0.120", "1.00 | 10.37 | 1.979 | 0.000", "1.16 | 12.01 | 2.214 | 0.169", "1.29 | 13.42 | 2.621 | 0.615", "1.44 | 14.90 | 3.313 | 1.412", "1.58 | 16.43 | 4.346 | 2.606"]}, "host_crystal": {"primitive_cell_Å": ["0.0000 0.0000 3.2007", "4.7596 0.0000 0.0000", "0.0000 4.7596 0.0000"], "supercell_matrix": [[-2, 2, -1], [2, -1, -2], [-2, -2, 1]], "nearest_image_Å": 12.4, "means_over_directions_in_r²SCAN": {"optical_permittivity": 4.12, "static_permittivity": 11.2, "mean_longitudinal_optical_phonon_meV": 79}, "masses_of_one_band_and_valley_in_HSE06": {"electron": {"density_of_states": 0.23, "harmonic_mean": 0.23}, "hole": {"density_of_states": 1.4, "harmonic_mean": 1.4}}}, "notes_on_the_results": {"notes_with_values_in_HSE06_unless_they_name_another_method": ["In C_O(+3), C has left its site.", "The search for starts, in HSE06 or r²SCAN, met a state well under its own lowest C_O(+3), at this charge or another, in which the host had rearranged further or another defect had formed. That state wasn't taken as a start.", "In C_O(+2), C has left its site.", "At the other charge's structure C_O(+2) has a lower electronic state than the one whose values are given: by 0.41 eV in DD-r²SCAN (net spin 2 μB) and 0.33 eV in HISS (net spin 2 μB).", "In HSE06 a curve has a hump between the minima, so the straight line is a poor path, and its barriers, phonon energies and cross-sections may be far off.", "In DD-r²SCAN the relaxation energy of C_O(+2) is from a calculated point that the curves leave out, where the carrier has partly spread. The extended curve passes above it, at 1.96 eV, since the spreading lowers that point and the extension can overshoot, so the electron's barrier is rough.", "In DD-r²SCAN the curves leave out one or more points at or between the minima, from where the energy or slope breaks from their trend, so barriers beyond that are less sure.", "In DD-r²SCAN, HISS and r²SCAN an atom moves by over 0.6 Å, so one straight vibration describes the change only roughly.", "In HISS the carrier changes its orbital on the defect between the minima. The curves keep to one orbital, so barriers beyond that change are less sure."]}, "run_times": ["HSE06 relaxation and search for lower electronic states in our DFT code, 3 runs (120 atoms): 18 to 29 s each on one H100.", "HSE06 in our DFT code: both charges' relaxations, the points of both curves, and the searches for lower electronic states (120 atoms): 154 s on one H100.", "HSE06 relaxation of the perfect supercell, and band edges in the primitive cell, in our DFT code (120 atoms): 16 s on one H200.", "HSE06 electron–phonon couplings with the band edges in our DFT code (120 atoms): 44 s on one H100.", "DD-r²SCAN in our DFT code: both charges' relaxations, the points of both curves, and the searches for lower electronic states (120 atoms): 249 s on one H100.", "DD-r²SCAN relaxation of the perfect supercell, and band edges in the primitive cell, in our DFT code (120 atoms): 12 s on one H200.", "HISS in our DFT code: both charges' relaxations, the points of both curves, and the searches for lower electronic states (120 atoms): 253 s on one H100.", "HISS relaxation of the perfect supercell, and band edges in the primitive cell, in our DFT code (120 atoms): 22 s on one H200.", "r²SCAN in our DFT code: both charges' relaxations, the points of both curves, and the searches for lower electronic states (120 atoms): 678 s on 32 vCPUs (AMD EPYC 9755).", "r²SCAN relaxation of the perfect supercell, and band edges in the primitive cell, in our DFT code (120 atoms): 14 s on 32 vCPUs (Intel Xeon)."]}